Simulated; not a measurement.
{"property": "binding energies and charge levels of a defect pair", "host": "4H-SiC", "formula": "SiC", "space_group": "P6_3mc", "defect": "N on a site of C next to Ti on a site of Si", "symbol": "N_C–Ti_Si", "method": "The defects' values and the gaps are calculated by DFT, and not measured. The main ones are the hybrid HSE06's, with r²SCAN's beside them where those were obtained. The program is the DFT code, a plane-wave PAW code, at 420 eV, with one mean-value k-point in each supercell. In every functional the cell is held at r²SCAN's lattice, and the host's sites and the distances between them are r²SCAN's. At each charge r²SCAN relaxed many starts in the small cell (sites, bonds made or broken, spins and random moves), and the best of those in the main cell. HSE06 then relaxed the best few at the charges that might be stable, with further starts where a carrier might settle on one atom. In the main cell the lowest states' energies add r²SCAN's change from that k-point to a 2×2×2 mesh. Charged cells have Kumagai and Oba's correction (Phys. Rev. B 89, 195205), by our own code, with the static permittivity. Band edges are the perfect crystal's in the same functional, a hybrid's from a coarse mesh plus r²SCAN's change to a fine one, and they aren't shifted to the measured gap. As a check of the size, r²SCAN's lowest structures were relaxed again in the large cell. There is no spin–orbit coupling, dispersion term or vibrational energy. Each run's spin is collinear and fixed. Open shells with no net spin were tried only on dangling bonds in a covalent crystal, or where some moments had turned over by themselves. Holes on separate anions were mostly tried only with parallel spins, so their net spin is undecided.", "known_error": "Against 60 measured levels of pairs, most of them in Si and none a deep one in an oxide, this method's HSE06 missed by 0.09 eV on average and by at most 0.42, so close levels or spins may be in the wrong order, and 14 of the 60 came out metastable or at or beyond a band's edge. Against 18 measured binding energies HSE06 missed by 0.21 eV on average and by at most 0.74, nearly always binding too strongly. Other functionals' values weren't checked against measurements. Levels in wide-gap oxides and nitrides are probably less sure, since they move with the share of exact exchange. The large cell moved about 95% of r²SCAN's levels and bindings by 0.09 eV or less, though it tends to move a layered host's further. Searching 61 defects again, with three times the random moves, found a lower state in HSE06 for 5 of them, by 0.2 to 0.5 eV, and at 7 of 183 stable charges.", "definitions": "The two parts are nearest neighbours of their kinds of site, and an interstitial lies beside its partner or on an atom beside it. A binding energy is the separate parts' energy less the pair's, so it's positive where they attract. At a fixed charge the parts share it in the cheapest way that their counted states allow, which may leave a hole (h⁺) or an electron (e⁻) to the crystal. At a given Fermi level each has its own stable charge, and electrons come and go at that level. A neutral defect is the lowest of its neutral state and its charged ones with their carriers given to the crystal, at the band's edge or self-trapped. Each charge has the lowest sites, shape and spin that were found for it, so a level may join states on unlike sites. Levels are thermodynamic. Stable charges, structures and unlabelled values are HSE06's. A level at or just beyond an edge is of a localised state, and may lie inside the real gap, above all where HSE06's is too narrow. Another functional's values are for the same charges, from its own valence band, and may lie outside its own gap. They're left out where no such state was obtained in it, or its lowest isn't counted. A state isn't counted if a carrier has over 30% of its weight spread on the far half of the atoms, so shallow, hydrogen-like levels are missing, and such a donor or acceptor shows as charged across the gap. Nor is one in which the host breaks down at an extreme charge, by joining its anions with more holes than the parts bring or by further atoms leaving their sites, though most that have a milder charge's shape do count, as do most pairs with v_O at +2. Such states weren't searched in full. A state's energy is its cell's less the perfect cell's, with its electrons exchanged at the valence band's top and no reservoir for its atoms. Its nearest atoms are in Å from its middle. An atom's moment is the spin in its share of the cell, which can be a neighbour's dangling bond's. A small v is a vacancy.", "notes_with_values_in_HSE06_unless_they_name_another_method": [], "band_gap_eV": {"HSE06": 3.14, "r2SCAN": 2.6}, "binding_energies": {"at_fixed_charge": [{"reaction": "N_C(+1) + Ti_Si(0) → N_C–Ti_Si(+1)", "binding_eV": {"HSE06": 0.53, "r2SCAN": 0.53, "r2SCAN_in_the_large_cell": 0.53}}, {"reaction": "N_C(+1) + Ti_Si(-1) → N_C–Ti_Si(0)", "binding_eV": {"HSE06": 1.34, "r2SCAN": 1.3, "r2SCAN_in_the_large_cell": 1.28}}], "by_fermi_level_in_HSE06": [{"fermi_level": "the valence band's top", "reaction": "N_C(+1) + Ti_Si(0) → N_C–Ti_Si(+1)", "binding_eV": {"HSE06": 0.53}}, {"fermi_level": "mid-gap", "reaction": "N_C(+1) + Ti_Si(0) → N_C–Ti_Si(+1)", "binding_eV": {"HSE06": 0.53}}, {"fermi_level": "the conduction band's bottom", "reaction": "N_C(+1) + Ti_Si(-1) → N_C–Ti_Si(0)", "binding_eV": {"HSE06": 1.34}}], "between_neutral_defects_in_HSE06": {"binding_eV": {"HSE06": 1.47}, "with_their_carriers_in_the_crystal": ["N_C(+1)"]}, "further_apart_in_r2SCAN": {"charge": 1, "about": "Some pairings beyond nearest neighbours, on the nearest pair's kinds of site, each relaxed once at its spin, with no search. A negative energy means that it's bound more strongly.", "pairings": [{"sites_apart_Å": 3.61, "energy_above_the_nearest_pair_eV": {"r2SCAN": 0.53}}]}}, "stable_charges_in_HSE06": [1, 0], "charge_transition_levels": [{"transition": "(+1/0)", "above_valence_band_eV": {"HSE06": 2.2, "r2SCAN": 1.98, "r2SCAN_in_the_large_cell": 1.96}, "below_conduction_band_in_HSE06_eV": 0.94}], "parts_alone": {"N_C": {"stable_charges_in_HSE06": [1], "charge_transition_levels": []}, "Ti_Si": {"stable_charges_in_HSE06": [0, -1], "charge_transition_levels": [{"transition": "(0/-1)", "above_valence_band_eV": {"HSE06": 3.02, "r2SCAN": 2.75, "r2SCAN_in_the_large_cell": 2.72}, "below_conduction_band_in_HSE06_eV": 0.12}]}}, "states": [{"method": "HSE06, with r²SCAN's change to the finer mesh in its energy", "charge": 1, "stable_for_fermi_levels_eV": [0.0, 2.2], "net_spin_μB": 0, "structure": "One N lies on a 4-fold site of C, with 3 Si at 1.86 to 1.87 Å and 1 Ti at 2.02 Å. One Ti lies on a 4-fold site of Si, with 3 C at 1.98 to 2.01 Å and 1 N at 2.02 Å. Those two atoms are 2.02 Å apart.", "energy_eV": {"HSE06": -1997.804}, "of_which_Kumagai_Oba_correction_eV": 0.234, "nearest_atoms": ["N 0.83 0.48 -0.30", "Ti -0.83 -0.48 0.30", "Si 0.71 2.21 0.38", "Si 2.27 -0.49 0.38", "Si 0.72 0.42 -2.17", "C -2.49 0.43 -0.26", "C -0.87 -2.38 -0.26", "C -0.87 -0.50 2.31"], "next_state_found": {"method": "HSE06, with r²SCAN's change to the finer mesh in its energy", "higher_by_eV": {"HSE06": 0.12}, "net_spin_μB": 0, "structure": "One Ti lies on a 4-fold site of Si, with 3 C at 1.98 Å and 1 N at 2.04 Å. One N lies on a 4-fold site of C, with 3 Si at 1.87 Å and 1 Ti at 2.04 Å. Those two atoms are 2.04 Å apart."}}, {"method": "HSE06, with r²SCAN's change to the finer mesh in its energy", "charge": 0, "stable_for_fermi_levels_eV": [2.2, 3.14], "net_spin_μB": 1, "structure": "One N lies on a 4-fold site of C, with 3 Si at 1.83 Å and 1 Ti at 2.10 Å. One Ti lies on a 4-fold site of Si, with 3 C at 2.01 to 2.13 Å and 1 N at 2.10 Å. Those two atoms are 2.10 Å apart. Its largest moments, in μB, are 0.84 on Ti.", "energy_eV": {"HSE06": -1995.604}, "of_which_Kumagai_Oba_correction_eV": 0, "nearest_atoms": ["N -0.88 -0.51 -0.27", "Ti 0.88 0.51 0.27", "Si -2.25 0.48 0.43", "Si -0.71 -2.19 0.43", "Si -0.72 -0.42 -2.09", "C 0.87 2.46 -0.23", "C 2.56 -0.48 -0.23", "C 0.88 0.51 2.40"], "next_state_found": {"method": "HSE06, with r²SCAN's change to the finer mesh in its energy", "higher_by_eV": {"HSE06": 0.14}, "net_spin_μB": 1, "structure": "One Ti lies on a 4-fold site of Si, with 3 C at 2.00 to 2.05 Å and 1 N at 2.14 Å. One N lies on a 4-fold site of C, with 3 Si at 1.84 Å and 1 Ti at 2.14 Å. Those two atoms are 2.14 Å apart. Its largest moments, in μB, are 0.84 on Ti."}}, {"method": "HSE06, with r²SCAN's change to the finer mesh in its energy", "charge": -1, "stable_for_fermi_levels_eV": null, "net_spin_μB": 2, "structure": "One N lies 0.35 Å from a 4-fold site of C, with 3 Si at 1.80 to 1.82 Å and 1 Ti at 2.11 Å. One Ti lies 0.31 Å from a 4-fold site of Si, with 4 C at 2.07 to 2.75 Å and 1 N at 2.11 Å. Those two atoms are 2.11 Å apart. Its largest moments, in μB, are 1.37 on Ti.", "energy_eV": {"HSE06": -1992.3}, "of_which_Kumagai_Oba_correction_eV": 0.1}], "search": {"charges_tried": [-3, -2, -1, 0, 1, 2, 3], "r2SCAN_relaxations_in_the_small_cell": 374, "r2SCAN_relaxations_in_the_main_cell": 29, "HSE06_relaxations": 11}, "host_crystal": {"lattice": "relaxed in r²SCAN", "primitive_cell_Å": ["3.0775 0.0000 0.0000", "-1.5388 2.6652 0.0000", "0.0000 0.0000 10.0765"], "atoms_Å": ["Si 0.0000 0.0000 10.0762", "Si 0.0000 0.0000 5.0380", "Si 0.0000 1.7768 2.5194", "Si 1.5388 0.8884 7.5577", "C 0.0000 0.0000 1.8885", "C 0.0000 0.0000 6.9268", "C 0.0000 1.7768 4.4143", "C 1.5388 0.8884 9.4526"], "static_permittivity_in_r2SCAN_xx_yy_zz": [9.7, 9.7, 10.4], "supercells": {"small": {"atoms": 96, "nearest_image_Å": 10.7}, "main": {"atoms": 160, "nearest_image_Å": 12.3, "matrix": [[0, 4, 0], [2, -1, -1], [-5, -2, 0]], "k_point": [0.188, 0.145, 0.25]}, "large": {"atoms": 320, "nearest_image_Å": 15.9}}}, "run_times": ["search of many r²SCAN relaxations, four at a time, in the small cell, 10 runs (96 atoms): 589 to 1,203 s each on 16 vCPUs (AMD EPYC).", "r²SCAN relaxation, in the main cell, 31 runs: 28 to 240 s each on 8 vCPUs (AMD EPYC, Intel Xeon).", "HSE06 band edges, in the primitive cell (8 atoms): 8 s on 32 vCPUs (AMD EPYC).", "r²SCAN band edges, in the primitive cell, 2 runs (8 atoms): 6 to 10 s each on 32 vCPUs (AMD EPYC).", "HSE06 relaxation, in the main cell, 12 runs: 5 to 29 s each on one H100.", "r²SCAN single point, in the main cell on 2×2×2 k-points, 24 runs: 35 to 139 s each on 16 vCPUs (AMD EPYC).", "r²SCAN single point, in the main cell, 9 runs: 24 to 90 s each on 8 vCPUs (AMD EPYC, Intel Xeon).", "r²SCAN relaxation, in the large cell: 31 s on 32 vCPUs (AMD EPYC).", "r²SCAN relaxation, in the large cell, 3 runs: 5 to 8 s each on one H100."]}